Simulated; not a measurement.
{"formula": "AgAsO2", "space_group": "C2", "property": "Bader charges", "method": {"name": "r²SCAN, with Bader's analysis of the density", "program": "our DFT code", "known_error": "In our tests on over 100 crystals, our DFT code's and VASP's mean charges of an element differed by 0.01 e in the median, and by about 0.3 e at most, in perchlorates, where our DFT code's match a calculation with all the electrons."}, "notes": ["A Bader charge is not an oxidation state: in a salt it's usually smaller, and in an alloy it also counts how the atoms share the space.", "Our own script averages the atoms' charges, and gives any maximum of the density on a bond between two like atoms of a non-metal or metalloid to those atoms.", "The remaining notes are on the crystal's structure and ground state.", "r²SCAN puts Cu's and Ag's filled d levels too high, so such a compound's gap is typically 0.8 to 1.5 eV too narrow, and can close."], "values": {"mean_charges_e": {"Ag": 0.56, "As": 1.84, "O": -1.2}, "mean_basin_volumes_Å3": {"Ag": 22.3, "As": 14.0, "O": 14.8}}, "structure": {"cell": {"a": 9.373, "b": 4.515, "c": 6.743, "beta": 110.75}, "sites": [["Ag", "4c", 0.1142, 0, 0.3272], ["As", "4c", 0.1657, 0.9406, 0.8324], ["O", "4c", 0.2131, 0.5579, 0.9033], ["O", "4c", 0.2255, 0.4964, 0.3197]], "relaxed_in": "r²SCAN", "starting_structure": "a calculated one from the Materials Project"}, "ground_state": {"method": "r²SCAN", "program": "our DFT code", "energy_above_hull_meV_per_atom": 53, "magnetic_order": "none"}, "run_times": {"this_property": ["Our DFT code, r²SCAN single point with Bader charges (8 atoms, 288 k-points): 26 s on 4 vCPUs (AMD EPYC)."]}}